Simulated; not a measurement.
{"title": "Cl• breaking the Ge–Ge dimer bond of (*Ge)₂(*GeBr)GeBr, on Ge(100)-(2×1), with one Br on each dimer atom", "sort": "a radical's attack on a dimer bond", "process": "chemical etching, by neutral molecules or atoms in a vacuum, with no ions, light or solvent", "equation": "(*Ge)₂(*GeBr)GeBr + Cl(g) → (*Ge)₂GeBrCl + *GeBr•", "notation": "A star marks an atom that is bound to the rest of the solid, a dot a dangling bond, and (g) one molecule or atom in the gas.", "surface": "Ge(100)-(2×1), with one Br on each dimer atom. It was made from the H-ended face, with Br in place of each H.", "molecules": ["Cl, chlorine atom"], "series": [{"series": "A radical breaks one of a surface atom's bonds (the surface: Ge(100)-(2×1), with one Br on each dimer atom; the site: 1; the bond: to *GeBr (a dimer bond); the atom's end groups: Br; the atom's bonds to the solid: 3; the atom that the radical attacks: the reacting one)", "what_changes": "the etchant", "here": "Cl"}, {"series": "A radical breaks one of a surface atom's bonds (the etchant: Cl; the atom's end groups: Br; the atom's bonds to the solid: 3; the atom that the radical attacks: the reacting one; the kind of bond: one to the solid)", "what_changes": "the surface and its site", "here": "Ge(100)-(2×1), with one Br on each dimer atom; site 1; (*Ge)₂(*GeBr)GeBr; bond to *GeBr (a dimer bond)"}, {"series": "A radical breaks one of a surface atom's bonds (the etchant: Cl; the surface: Ge(100)-(2×1), with one Br on each dimer atom; the site: 1; the atom's end groups at first: Br; the atom that the radical attacks: the reacting one; the kind of bond: one to the solid; the earlier steps' gas: Br₂)", "what_changes": "the number of earlier steps on that atom", "here": "0, (*Ge)₂(*GeBr)GeBr, bond to *GeBr (a dimer bond)"}], "method": {"slab": "The slab was cut from the bulk crystal, with 7 atomic layers and an H-capped back. The lowest 2 layers and their H are held. For this record DFT relaxed all but the 32 held atoms of the slab's 80 (Ge₅₆H₁₆Br₈), in a periodic cell of 11.31 by 11.31 Å at 90° (1.28 nm²) that is 27.5 Å high.", "dft": "Plane-wave PAW DFT, with a cutoff of 510 eV (around which the plane waves fade out), a 2×2 mesh of k-points shifted from Γ by 0.5 and 0.5 of a step, Gaussian smearing of 0.01 eV and a dipole correction. Each gas is one molecule in a box, at the same cutoff. Structures were converged on r²SCAN+rVV10's own forces, to 0.03 eV/Å unless a doubt says otherwise, by our optimiser, in which a learned potential only chooses the next point. Each energy is then a single point with a search for lower electronic states, magnetic ones included. The values in HSE06-D3(BJ), rev-vdW-DF2 and RPBE are such single points on r²SCAN+rVV10's structures, and not those methods' own minima or saddles. RPBE has no dispersion term, so can put a state that dispersion binds, as it does a large adsorbed molecule, far too high.", "search": "Paths were searched with the potential PET-MAD (PET-MAD-S 1.6, learned from r²SCAN without spin), with D3(BJ) added. From 1 choice of reacting atoms it relaxed 97 poses with the bonds half made, tried to climb from 5 of them to saddles, and drove the bonds from 10 other starts, and found 11 paths, repeats included. The lowest paths, if any, were then tried in DFT. Each saddle has a negative curvature in DFT, and was followed down on both sides. A lower path, or another reaction altogether, may exist. Beside those counts, a second search from 22 new starts, with another learned potential, offered DFT two further paths. Paths that begin after some other reaction were refused. The lowest product was also sought by a second search, from new starts. Products with no other broken bond were also sought from every side of the bond. DFT also relaxed an adsorbed form that an earlier search had met on this surface, for this step or another. That gave the adsorbed complex. DFT's best path from those searches began with the radical already bound, with its top at -1.29 eV from the reactants apart in r²SCAN+rVV10. In a further try DFT led the etchant to the bond along 5 open lines, which PET-MAD had helped to choose. On a line, one of the etchant's atoms was held near points 0.2 Å apart while the rest relaxed roughly, and was then let go. Saddles were sought freely from the humps of any line that ended as asked. Of 5 starts, 2 gave the step's new bonds with no other change, and 3 took the etchant to another atom or bond. On 1 line of the former, the saddle that was found led elsewhere. The path that is given came from that try.", "clusters": "A value “on a cluster” is the slab's in HSE06-D3(BJ), plus the named method's less HSE06-D3(BJ)'s on H12Br2ClGe9, which is cut from each structure around the reacting atoms, with H on its 12 cut bonds. A gas is its own cluster. Those runs are the DFT code's, all-electron and scalar-relativistic, with the functionals in x2c-TZVPPall with added diffuse functions, and with no counterpoise correction. Whatever the cluster leaves out, such as most of a molecule's binding by dispersion, stays the hybrid's. As a test of the cut, the change from r²SCAN+rVV10 to HSE06-D3(BJ) in the reaction energy differs by 0.03 eV between cluster and slab, or 2% of that value. The lowest product has a cluster of its own, around its reacting atoms and any other changed bonds, which is cut from the surface before the step too. No test of that cut is given.", "zero_point_terms": "They are harmonic, from the vibrations of 9 atoms at and around the reacting bonds, with all the others held.", "warnings": "The optimiser's points go through the program's interface for dynamics, which can warn of a trajectory's energy whenever the search jumps to an unrelated structure. A real change of electronic state at a given structure shows against its single point, and is then listed as a doubt."}, "known_errors": ["For five abstractions of H from silanes and germane by H or Br atoms in the gas, whose measured activation energies are 0.03 to 0.22 eV, r²SCAN+rVV10 and HSE06-D3(BJ) gave no barrier, and CCSD(T) on r²SCAN+rVV10's paths was 67% too low, so all missed our mark. The highest step of one atom's removal didn't predict the measured activation energies of eight whole etches of Si and SiO₂, and missed our mark. Three of those, all by halogens or their atoms, had a stage for which no path to a stable product was found, and the other five were off by 0.8 eV on average (about 80%).", "In a random 44 steps with a whole barrier, a harder search from another seed moved that by a mean 0.04 eV (3%), and lowered no highest saddle by over 0.05 eV, but in two it found only a barrier 0.3 or 0.5 eV (5 or 48%) higher. Of eight with a partial or stray path, it lowered one by 1.05 eV (75% of those barriers' mean). Of 11 with no barrier, it gave a saddle in one. ", "Energies are electronic ones, extrapolated to no smearing, with no zero-point, thermal or entropy terms and no spin–orbit coupling. They hold for this slab and coverage, and the slab's size wasn't varied for this case.", "A radical's barrier depends on the side from which it comes, and even a harder search can miss the best side. "], "doubts": ["Semilocal DFT spreads an unpaired electron too widely, which usually lowers a radical's barriers, and can remove them.", "Spin–orbit coupling is left out. It lowers a free halogen atom more than a bound one, so energies from the gas are too low, slightly for Cl and most for I.", "Some of these results are doubtful; see the notes after them."], "reacting_bonds": {"mechanism_searched": "The radical binds to the reacting Ge atom, and the bond parts. An attack on the bond's other atom is another step.", "site_and_mechanism": "directly", "bonds_to_form": ["Ge49–Cl81"], "bonds_to_break": ["Ge49–Ge52"]}, "outcome": "One saddle was found on the path. The etchant is already bound at the path's start. DFT had led it there from the gas along one line, which rose by no more than 0.06 eV. A free etchant may well be drawn to another atom first.", "values": [{"quantity": "barrier", "definition": "The energy of the saddle less that of the path's start.", "eV": {"r²SCAN+rVV10": 0.04, "HSE06-D3(BJ)": -0.07, "rev-vdW-DF2": 0.15, "RPBE": 0.17, "ωB97M-V on a cluster": null}, "agreement": "The slab's 3 methods with dispersion disagree on the sign, and span 0.22 eV.", "zero_point_term_to_add_eV": {"r²SCAN+rVV10": -0.01}}, {"quantity": "saddle's energy from the gas", "definition": "The energy of the saddle less that of the reactants apart. It's negative where the saddle lies below the gas's level.", "eV": {"r²SCAN+rVV10": -1.29, "HSE06-D3(BJ)": -1.14, "rev-vdW-DF2": -1.4, "RPBE": -0.56, "ωB97M-V on a cluster": -1.03}, "agreement": "The slab's 3 methods with dispersion agree on the sign, and span 0.26 eV, or 20% of r²SCAN+rVV10's value. RPBE, without dispersion, has the same sign as r²SCAN+rVV10.", "zero_point_term_to_add_eV": {"r²SCAN+rVV10": 0.02}}, {"quantity": "reverse barrier, for a part of the step", "definition": "The energy of the saddle less that of the path's end.", "eV": {"r²SCAN+rVV10": 0.06, "HSE06-D3(BJ)": 0.17, "rev-vdW-DF2": -0.02, "RPBE": -0.02, "ωB97M-V on a cluster": 0.31}, "agreement": "The slab's 3 methods with dispersion lie on both sides of zero, and span 0.19 eV.", "zero_point_term_to_add_eV": {"r²SCAN+rVV10": -0.01}}, {"quantity": "largest rise", "definition": "Each method's own largest rise from one state to a later one, between the reactants and the products, among the states that it calculated. In r²SCAN+rVV10 it's from the path's start to the saddle.", "eV": {"r²SCAN+rVV10": 0.04, "HSE06-D3(BJ)": 0.0, "rev-vdW-DF2": 0.17, "RPBE": 0.19, "ωB97M-V on a cluster": null}, "agreement": "The slab's 3 methods with dispersion span 0.17 eV.", "zero_point_term_to_add_eV": {"r²SCAN+rVV10": -0.01}}, {"quantity": "adsorption energy", "definition": "The energy of the adsorbed complex less that of the reactants apart. It's negative where the gas binds, before it reacts. Only places near the reacting sites were searched.", "eV": {"r²SCAN+rVV10": -0.59, "HSE06-D3(BJ)": -0.44, "rev-vdW-DF2": -0.74, "RPBE": -0.01, "ωB97M-V on a cluster": -0.33}, "agreement": "The slab's 3 methods with dispersion agree on the sign, and span 0.30 eV, or 51% of r²SCAN+rVV10's value.", "zero_point_term_to_add_eV": {"r²SCAN+rVV10": 0.02}}, {"quantity": "reaction energy", "definition": "The energy of the path's end less that of the reactants apart. It's negative where the step releases energy. The product is the minimum in which this path ends, and may not be the lowest.", "eV": {"r²SCAN+rVV10": -1.35, "HSE06-D3(BJ)": -1.31, "rev-vdW-DF2": -1.38, "RPBE": -0.54, "ωB97M-V on a cluster": -1.34}, "agreement": "The slab's 3 methods with dispersion agree on the sign, and span 0.07 eV, or 5% of r²SCAN+rVV10's value. RPBE, without dispersion, has the same sign as r²SCAN+rVV10.", "zero_point_term_to_add_eV": {"r²SCAN+rVV10": 0.03}}, {"quantity": "reaction energy to the lowest product found", "definition": "The same equation's energy, to the lowest product of a separate search over sites and conformers, which a learned potential proposed and DFT relaxed. No path to that product was calculated. This case's series take this value. Its route or site: directly. In it Ge49 is bonded to Cl81, Br73, Ge42 and Ge41; Ge52 is bonded to Br76, Ge44 and Ge45; Cl81 is bonded to Ge49.", "eV": {"r²SCAN+rVV10": -1.44, "HSE06-D3(BJ)": -1.39, "rev-vdW-DF2": -1.5, "RPBE": -0.67, "ωB97M-V on a cluster": -1.41}, "agreement": "The slab's 3 methods with dispersion agree on the sign, and span 0.11 eV, or 8% of r²SCAN+rVV10's value. RPBE, without dispersion, has the same sign as r²SCAN+rVV10."}], "notes": ["ωB97M-V on a cluster gave no energy for the path's start. A closed shell or a doublet on the cluster can't stand for the slab's spin."], "states": {"about": "All of these are r²SCAN+rVV10's, unless a key names another method. An atom's number is its place in the cell, and a bonded neighbour is any atom within about 1.3 times the sum of the covalent radii, which at a saddle can be a mere contact. Energies count from the surface before the step, with any arriving gas far away. An imaginary wavenumber is from DFT's curvature along a direction that the optimiser's model gave, so its size is a lower limit. Bader's charges are left out where their basins were doubtful, and on a slab with covalent bonds between like atoms, where their signs can mislead. Löwdin's are on another scale, and are too positive by the electrons that their orbitals miss, as their mean shows. Atoms' moments are Hirshfeld's. A slab's gap and edges are those of the whole thin slab at its k-points, surface states and underside included, so they aren't the material's own. Those points omit Γ, so they can overstate even the slab's gap, and serve only to compare states. The dipole is the whole cell's, and is positive where its positive end is on top.", "in_order": [{"state": "the surface before the step", "is": "a minimum", "lengths_Å": {"Ge49–Ge52": 2.52}, "bonded_neighbours_Å": {"Ge49": "Br73 2.30, Ge41 2.45, Ge42 2.45, Ge52 2.52", "Ge52": "Br76 2.30, Ge44 2.45, Ge45 2.45, Ge49 2.52"}, "loewdin_charges_e": {"Ge49": 0.24, "Ge52": 0.24, "mean of all atoms": 0.03}, "gap_eV": {"r²SCAN+rVV10": 1.27, "HSE06-D3(BJ)": 1.69}, "band_edges_from_the_vacuum_eV": {"r²SCAN+rVV10": {"highest_filled": -6.05, "lowest_empty": -4.78}, "HSE06-D3(BJ)": {"highest_filled": -6.3, "lowest_empty": -4.6}}, "dipole_e_Å": -0.9}, {"state": "the arriving gas", "is": "an atom of Cl", "bonded_neighbours_Å": {"Cl81": "none"}, "loewdin_charges_e": {"Cl81": 0.01, "mean of all atoms": 0.01}, "moments_muB": {"molecule": 1.0, "Cl81": 1.0}}, {"state": "the adsorbed complex", "is": "a minimum off the path, the lowest that was found with the gas whole, which may lie at another site", "energy_eV": -0.59, "lengths_Å": {"Cl81–Br75": 2.92, "Cl81–Br73": 2.96}, "bonded_neighbours_Å": {"Br73": "Ge49 2.33", "Br75": "Ge51 2.34", "Cl81": "none"}, "loewdin_charges_e": {"Br73": -0.03, "Br75": -0.02, "Cl81": -0.27, "mean of all atoms": 0.03}, "moments_muB": {"cell": 1.0, "Cl81": 0.55, "Br75": 0.22, "Br73": 0.2}, "gap_eV": {"r²SCAN+rVV10": 0.3, "HSE06-D3(BJ)": 0.81}, "dipole_e_Å": -0.93}, {"state": "the path's start", "is": "a minimum", "energy_eV": -1.32, "lengths_Å": {"Ge49–Cl81": 2.25, "Ge49–Ge52": 2.56}, "bonded_neighbours_Å": {"Ge49": "Cl81 2.25, Br73 2.35, Ge41 2.49, Ge52 2.56, Ge42 2.83", "Ge52": "Br76 2.30, Ge45 2.42, Ge44 2.47, Ge49 2.56", "Cl81": "Ge49 2.25"}, "loewdin_charges_e": {"Ge49": 0.4, "Ge52": 0.25, "Cl81": -0.26, "mean of all atoms": 0.03}, "gap_eV": {"r²SCAN+rVV10": 0.0, "HSE06-D3(BJ)": 0.0}, "dipole_e_Å": -0.97}, {"state": "the saddle", "is": "a saddle", "energy_eV": -1.29, "lengths_Å": {"Ge49–Cl81": 2.21, "Ge49–Ge52": 2.81}, "angles_deg": {"Ge52–Ge49–Cl81": 79}, "imaginary_wavenumber_per_cm": 46, "bonded_neighbours_Å": {"Ge49": "Cl81 2.21, Br73 2.41, Ge41 2.45, Ge42 2.58, Ge52 2.81", "Ge52": "Br76 2.30, Ge45 2.43, Ge44 2.46, Ge49 2.81", "Cl81": "Ge49 2.21"}, "loewdin_charges_e": {"Ge49": 0.38, "Ge52": 0.25, "Cl81": -0.22, "mean of all atoms": 0.03}, "moments_muB": {"cell": 1.0, "Ge52": 0.2, "Ge42": 0.12}, "gap_eV": {"r²SCAN+rVV10": 0.28, "HSE06-D3(BJ)": 0.56}, "dipole_e_Å": -0.96}, {"state": "the path's end", "is": "a minimum", "energy_eV": -1.35, "lengths_Å": {"Ge49–Cl81": 2.19, "Ge49–Ge52": 3.31}, "bonded_neighbours_Å": {"Ge49": "Cl81 2.19, Br73 2.31, Ge41 2.43, Ge42 2.46", "Ge52": "Br76 2.29, Ge45 2.42, Ge44 2.44", "Cl81": "Ge49 2.19"}, "loewdin_charges_e": {"Ge49": 0.44, "Ge52": 0.23, "Cl81": -0.17, "mean of all atoms": 0.03}, "moments_muB": {"cell": 1.0, "Ge52": 0.37}, "gap_eV": {"r²SCAN+rVV10": 0.67, "HSE06-D3(BJ)": 1.02}, "dipole_e_Å": -0.9}]}, "structures": {"about": "Positions in Å of the reacting groups and the atoms that hold them, with the vacuum along +z. The minima and saddles are r²SCAN+rVV10's. The slab is periodic in its plane, so two bonded atoms may be printed a cell apart.", "the path's start": "Ge41 4.30 4.19 14.05; Ge42 7.09 6.93 14.03; Ge44 6.99 1.51 14.08; Ge45 9.88 4.34 13.97; Ge49 6.06 4.87 15.67; Ge52 8.10 3.36 15.30; Br73 5.44 6.80 16.86; Br76 9.00 2.60 17.27; Cl81 5.56 3.46 17.35", "the saddle": "Ge41 4.28 4.16 14.01; Ge42 7.20 6.95 13.99; Ge44 6.99 1.50 14.02; Ge45 9.90 4.34 13.95; Ge49 5.97 5.21 15.43; Ge52 8.08 3.35 15.21; Br73 4.83 7.15 16.26; Br76 8.98 2.65 17.20; Cl81 5.85 4.20 17.39", "the path's end": "Ge41 4.27 4.13 13.97; Ge42 7.18 6.98 13.99; Ge44 7.01 1.45 14.00; Ge45 9.89 4.33 13.96; Ge49 5.76 5.50 15.33; Ge52 8.15 3.22 15.23; Br73 4.38 7.03 16.37; Br76 9.16 2.46 17.15; Cl81 6.38 4.52 17.19"}, "notes_on_the_results": {"doubts": ["One of the adsorbed forms that were tried reacted as DFT relaxed it, by this step or another, so there may be a way with no barrier.", "In the path's start the total moment doesn't fit the number of electrons, since levels are partly filled over the k-points. That is no true spin state of one reacting site."]}, "run_times": ["r²SCAN+rVV10 relaxation, with the learned potential PET-MAD choosing the steps, 9 runs (80 to 81 atoms): 38 to 1,760 s each on 16 vCPUs (AMD EPYC, Intel Xeon, Intel Xeon 6975P-C).", "r²SCAN+rVV10 single point, with a search for lower electronic states, 15 runs (80 to 81 atoms): 90 to 898 s each on 16 vCPUs (AMD EPYC, AMD EPYC 9755, Intel Xeon, Intel Xeon 6975P-C).", "search for the step's paths with the learned potential PET-MAD and D3(BJ) (81 atoms): 1,474 s on 16 vCPUs (AMD EPYC).", "starts for a second search with the learned potential PET-MAD and D3(BJ) (81 atoms): 213 s on 8 vCPUs (AMD EPYC).", "searches for saddles and their ends with a learned potential, and not DFT (81 atoms): 51 s on one shared H100.", "single points on a second search's paths with the learned potential PET-MAD and D3(BJ) (81 atoms): 84 s on 4 vCPUs (Intel Xeon).", "r²SCAN+rVV10 relaxation of a molecule in the DFT code, with the learned potential PET-MAD choosing the steps (1 atoms): 75 s on 8 vCPUs (AMD EPYC).", "r²SCAN+rVV10 single point of a molecule in the DFT code, with a search for lower electronic states (1 atoms): 127 s on 8 vCPUs (AMD EPYC).", "r²SCAN+rVV10 search for saddles and their ends in the DFT code, with the learned potential PET-MAD choosing the steps, 2 runs (81 atoms): 3,170 to 4,332 s each on 16 vCPUs (AMD EPYC, Intel Xeon).", "search for the lowest product with the learned potential PET-MAD and D3(BJ) (81 atoms): 173 s on 16 vCPUs (AMD EPYC).", "first guesses at the step's saddles with the learned potential PET-MAD and D3(BJ) (81 atoms): 184 s on 16 vCPUs (AMD EPYC).", "relaxations with a learned potential, and not DFT (81 atoms): 21 s on one shared H100.", "checks of the proposed structures with the learned potential PET-MAD and D3(BJ) (81 atoms): 16 s on 8 vCPUs (AMD EPYC).", "rev-vdW-DF2 single point, with a search for lower electronic states, 3 runs (80 to 81 atoms): 136 to 504 s each on 16 vCPUs (AMD EPYC, Intel Xeon, Intel Xeon 6975P-C).", "RPBE single point, with a search for lower electronic states, 3 runs (80 to 81 atoms): 71 to 176 s each on 16 vCPUs (AMD EPYC, Intel Xeon, Intel Xeon 6975P-C).", "HSE06-D3(BJ) single point, with a search for lower electronic states, 2 runs (81 atoms): 21 to 24 s each on one H100.", "rev-vdW-DF2 single point of a molecule in the DFT code, with a search for lower electronic states (1 atoms): 102 s on 8 vCPUs (AMD EPYC).", "RPBE single point of a molecule in the DFT code, with a search for lower electronic states (1 atoms): 35 s on 8 vCPUs (AMD EPYC).", "HSE06-D3(BJ) single point of a molecule in the DFT code, with a search for lower electronic states (1 atoms): 33 s on 8 vCPUs (AMD EPYC).", "HSE06-D3(BJ) single point, with a search for lower electronic states (80 atoms): 21 s on one H200.", "rev-vdW-DF2 single points on 3 structures in the DFT code, with a search for lower electronic states, 2 runs (81 atoms): 670 to 729 s each on 16 vCPUs (Intel Xeon).", "RPBE single points on 3 structures in the DFT code, with a search for lower electronic states, 2 runs (81 atoms): 570 to 760 s each on 16 vCPUs (Intel Xeon).", "HSE06-D3(BJ) single points on 3 structures in the DFT code, with a search for lower electronic states, 2 runs (81 atoms): 72 to 79 s each on one H100.", "r²SCAN+rVV10 force constants by finite differences in the DFT code, 8 runs (80 to 81 atoms): 1,189 to 3,807 s each on 16 vCPUs (AMD EPYC 9755, Intel Xeon).", "r²SCAN+rVV10 force constants by finite differences in the DFT code (1 atoms): 80 s on 8 vCPUs (AMD EPYC).", "search for open lines to the bond with the learned potential PET-MAD and D3(BJ) (81 atoms): 854 s on 16 vCPUs (AMD EPYC).", "r²SCAN+rVV10 search for a direct attack in the DFT code, with the learned potential PET-MAD choosing the steps, 5 runs (81 atoms): 2,355 to 4,567 s each on 16 vCPUs (AMD EPYC, Intel Xeon).", "search for an intact product with the learned potential PET-MAD and D3(BJ) (81 atoms): 234 s on 16 vCPUs (AMD EPYC).", "single points of a molecule or a capped cluster in HSE06-D3(BJ), ωB97M-V, r²SCAN+rVV10, in a triple-zeta basis, in the DFT code, 5 runs (23 to 24 atoms): 30 to 193 s each on 16 vCPUs (AMD EPYC, AMD EPYC 9755, Intel Xeon).", "single points of a molecule or a capped cluster in HSE06-D3(BJ), ωB97M-V, r²SCAN+rVV10, in a triple-zeta basis, in the DFT code (1 atoms): 4 s on 8 vCPUs (AMD EPYC)."]}